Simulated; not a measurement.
{"series": "Ions by the loss of Cl from SnCl2(NH2)ₙ, in the gas", "what_changes": "the number of NH2 ligands, n", "about": "These values are gathered from the members' own records, and the series may have further members that aren't given here. A pair of members is compared in the methods that have both. The methods disagree on it if two put it in opposite orders, each by more than any stated margin, and it's otherwise too close to tell if one is within that margin. Signs are counted likewise. A percentage is null where the mean size is within the margin. Agreement between methods doesn't show that they're right.", "quantities": [{"quantity": "the threshold at 0 K of dissociative attachment, with the electron on what is lost, in eV", "methods_and_checks": ["A threshold is the least energy that an electron has to bring for the parts at rest, with no barrier or resonance calculated, and a negative one means that the step gives out energy. Single points in PySCF, in a triple-zeta basis with diffuse functions (quadruple zeta for CCSD(T)), on ωB97X-D3(BJ) structures, with a shared spin–orbit shift and, unless the value is vertical, zero-point energy. A member may never have been made. Each ion has the lowest form that any start reached. Other isomers weren't searched for, and may lie lower. Thresholds of attachment aren't checked against measurements."], "members": [{"member": "e⁻ + SnCl2 → SnCl + Cl⁻", "ωB97M-V": 0.33, "PBE0-D3(BJ)": 0.4, "r²SCAN-D4": 0.4, "B2GP-PLYP-D3(BJ)": 0.4, "CCSD(T)": 0.37}, {"member": "e⁻ + SnCl2(NH2) → SnCl(NH2) + Cl⁻", "ωB97M-V": -1.66, "PBE0-D3(BJ)": -1.49, "r²SCAN-D4": -1.44, "B2GP-PLYP-D3(BJ)": -1.68, "CCSD(T)": -1.67}, {"member": "e⁻ + SnCl2(NH2)2 → SnCl(NH2)2 + Cl⁻", "ωB97M-V": 0.21, "PBE0-D3(BJ)": 0.18, "r²SCAN-D4": 0.07, "B2GP-PLYP-D3(BJ)": 0.22, "CCSD(T)": 0.3}], "agreement": {"margin": 0.05, "all methods": {"on_each_member's_sign": {"agree": 3, "disagree": 0}, "on_each_pair's_order": {"agree": 3, "disagree": 0}}, "PBE0-D3(BJ) against ωB97M-V": {"on_each_member's_sign": {"agree": 3, "disagree": 0}, "on_each_pair's_order": {"agree": 3, "disagree": 0}, "mean_difference": 0.07, "mean_absolute_difference_as_percent_of_the_mean_size": 12.3, "mean_absolute_difference_in_changes_between_members_as_percent_of_their_mean_size": 10.1}, "r²SCAN-D4 against ωB97M-V": {"on_each_member's_sign": {"agree": 3, "disagree": 0}, "on_each_pair's_order": {"agree": 3, "disagree": 0}, "mean_difference": 0.05, "mean_absolute_difference_as_percent_of_the_mean_size": 19.5, "mean_absolute_difference_in_changes_between_members_as_percent_of_their_mean_size": 18.1}, "B2GP-PLYP-D3(BJ) against ωB97M-V": {"on_each_member's_sign": {"agree": 3, "disagree": 0}, "on_each_pair's_order": {"agree": 3, "disagree": 0}, "mean_difference": 0.02, "mean_absolute_difference_as_percent_of_the_mean_size": 4.5, "mean_absolute_difference_in_changes_between_members_as_percent_of_their_mean_size": 4.5}, "CCSD(T) against ωB97M-V": {"on_each_member's_sign": {"agree": 3, "disagree": 0}, "on_each_pair's_order": {"agree": 3, "disagree": 0}, "mean_difference": 0.04, "mean_absolute_difference_as_percent_of_the_mean_size": 6.4, "mean_absolute_difference_in_changes_between_members_as_percent_of_their_mean_size": 5.0}}}, {"quantity": "the threshold at 0 K of dissociative ionisation, in eV", "methods_and_checks": ["A threshold is the least energy that an electron has to bring for the parts at rest, with no barrier or resonance calculated, and a negative one means that the step gives out energy. Single points in PySCF, in a triple-zeta basis with diffuse functions (quadruple zeta for CCSD(T)), on ωB97X-D3(BJ) structures, with a shared spin–orbit shift and, unless the value is vertical, zero-point energy. A member may never have been made. Each ion has the lowest form that any start reached. Other isomers weren't searched for, and may lie lower. The check that follows covers only the members that are marked as within it. On 16 measured thresholds of dissociative ionisation (of halomethanes, three hydrides and three carbonyls), ωB97M-V is off by a mean of 0.25 eV (2.1%), which passes the limit of 3% that was set beforehand, as do its trends."], "members": [{"member": "e⁻ + SnCl2 → SnCl⁺ + Cl + 2 e⁻", "ωB97M-V": 11.07, "PBE0-D3(BJ)": 11.11, "r²SCAN-D4": 11.21, "B2GP-PLYP-D3(BJ)": 11.03, "CCSD(T)": 11.06}, {"member": "e⁻ + SnCl2(NH2) → SnCl(NH2)⁺ + Cl + 2 e⁻", "ωB97M-V": 10.96, "PBE0-D3(BJ)": 10.97, "r²SCAN-D4": 11.07, "B2GP-PLYP-D3(BJ)": 10.84, "CCSD(T)": 10.95}, {"member": "e⁻ + SnCl2(NH2)2 → SnCl(NH2)2⁺ + Cl + 2 e⁻", "ωB97M-V": 11.07, "PBE0-D3(BJ)": 11.02, "r²SCAN-D4": 11.12, "B2GP-PLYP-D3(BJ)": 11.01, "CCSD(T)": 11.1}], "agreement": {"margin": 0.05, "all methods": {"on_each_member's_sign": {"agree": 3, "disagree": 0}, "on_each_pair's_order": {"agree": 1, "disagree": 0, "too_close_to_tell": 2}}, "PBE0-D3(BJ) against ωB97M-V": {"on_each_member's_sign": {"agree": 3, "disagree": 0}, "on_each_pair's_order": {"agree": 1, "disagree": 0, "too_close_to_tell": 2}, "mean_difference": 0.0, "mean_absolute_difference_as_percent_of_the_mean_size": 0.3, "mean_absolute_difference_in_changes_between_members_as_percent_of_their_mean_size": 81.8}, "r²SCAN-D4 against ωB97M-V": {"on_each_member's_sign": {"agree": 3, "disagree": 0}, "on_each_pair's_order": {"agree": 1, "disagree": 0, "too_close_to_tell": 2}, "mean_difference": 0.1, "mean_absolute_difference_as_percent_of_the_mean_size": 0.9, "mean_absolute_difference_in_changes_between_members_as_percent_of_their_mean_size": 81.8}, "B2GP-PLYP-D3(BJ) against ωB97M-V": {"on_each_member's_sign": {"agree": 3, "disagree": 0}, "on_each_pair's_order": {"agree": 2, "disagree": 0, "too_close_to_tell": 1}, "mean_difference": -0.0733, "mean_absolute_difference_as_percent_of_the_mean_size": 0.7, "mean_absolute_difference_in_changes_between_members_as_percent_of_their_mean_size": 72.7}, "CCSD(T) against ωB97M-V": {"on_each_member's_sign": {"agree": 3, "disagree": 0}, "on_each_pair's_order": {"agree": 2, "disagree": 0, "too_close_to_tell": 1}, "mean_difference": 0.00333, "mean_absolute_difference_as_percent_of_the_mean_size": 0.2, "mean_absolute_difference_in_changes_between_members_as_percent_of_their_mean_size": 36.4}}}, {"quantity": "the threshold at 0 K of dissociative attachment, with the electron on what remains, in eV", "methods_and_checks": ["A threshold is the least energy that an electron has to bring for the parts at rest, with no barrier or resonance calculated, and a negative one means that the step gives out energy. Single points in PySCF, in a triple-zeta basis with diffuse functions (quadruple zeta for CCSD(T)), on ωB97X-D3(BJ) structures, with a shared spin–orbit shift and, unless the value is vertical, zero-point energy. A member may never have been made. Each ion has the lowest form that any start reached. Other isomers weren't searched for, and may lie lower. Thresholds of attachment aren't checked against measurements."], "members": [{"member": "e⁻ + SnCl2 → SnCl⁻ + Cl", "ωB97M-V": 2.61, "PBE0-D3(BJ)": 2.54, "r²SCAN-D4": 2.52, "B2GP-PLYP-D3(BJ)": 2.6, "CCSD(T)": 2.53}, {"member": "e⁻ + SnCl2(NH2) → SnCl(NH2)⁻ + Cl", "ωB97M-V": 1.08, "PBE0-D3(BJ)": 1.15, "r²SCAN-D4": 1.23, "B2GP-PLYP-D3(BJ)": 1.03, "CCSD(T)": 1.01}, {"member": "e⁻ + SnCl2(NH2)2 → SnCl(NH2)2⁻ + Cl", "ωB97M-V": 1.02, "PBE0-D3(BJ)": 1.07, "r²SCAN-D4": 1.05, "B2GP-PLYP-D3(BJ)": 0.95, "CCSD(T)": 1.0}], "agreement": {"margin": 0.05, "all methods": {"on_each_member's_sign": {"agree": 3, "disagree": 0}, "on_each_pair's_order": {"agree": 2, "disagree": 0, "too_close_to_tell": 1}}, "PBE0-D3(BJ) against ωB97M-V": {"on_each_member's_sign": {"agree": 3, "disagree": 0}, "on_each_pair's_order": {"agree": 3, "disagree": 0}, "mean_difference": 0.0167, "mean_absolute_difference_as_percent_of_the_mean_size": 4.0, "mean_absolute_difference_in_changes_between_members_as_percent_of_their_mean_size": 8.8}, "r²SCAN-D4 against ωB97M-V": {"on_each_member's_sign": {"agree": 3, "disagree": 0}, "on_each_pair's_order": {"agree": 3, "disagree": 0}, "mean_difference": 0.03, "mean_absolute_difference_as_percent_of_the_mean_size": 5.7, "mean_absolute_difference_in_changes_between_members_as_percent_of_their_mean_size": 15.1}, "B2GP-PLYP-D3(BJ) against ωB97M-V": {"on_each_member's_sign": {"agree": 3, "disagree": 0}, "on_each_pair's_order": {"agree": 3, "disagree": 0}, "mean_difference": -0.0433, "mean_absolute_difference_as_percent_of_the_mean_size": 2.8, "mean_absolute_difference_in_changes_between_members_as_percent_of_their_mean_size": 3.8}, "CCSD(T) against ωB97M-V": {"on_each_member's_sign": {"agree": 3, "disagree": 0}, "on_each_pair's_order": {"agree": 2, "disagree": 0, "too_close_to_tell": 1}, "mean_difference": -0.0567, "mean_absolute_difference_as_percent_of_the_mean_size": 3.6, "mean_absolute_difference_in_changes_between_members_as_percent_of_their_mean_size": 3.8}}}]}